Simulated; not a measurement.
{"formula": "CaLaAuSe3", "space_group": "P2_1/m", "property": "band gap", "method": {"name": "HSE06, without phonons or spin–orbit coupling, but for the values that name the coupling", "program": "dft", "known_error": "In our tests on 27 semiconductors to which it gave under 1 eV, HSE06 missed the measured gap by 0.2 eV on average."}, "notes": ["The change that spin–orbit coupling makes to the gap is from HSE06 made self-consistent with it."], "values": {"band_gap_eV": 0.56, "gap_type": "direct", "valence_top_at": "Γ", "conduction_bottom_at": "Γ", "least_direct_gap_eV": 0.56, "band_gap_with_spin_orbit_eV": 0.52, "least_direct_gap_with_spin_orbit_eV": 0.52}, "structure": {"cell": {"a": 7.907, "b": 4.137, "c": 9.89, "beta": 103.64}, "sites": [["Ca", "2e", 0.2635, 0.25, 0.2974], ["La", "2e", 0.7052, 0.25, 0.1655], ["Au", "2e", 0.1193, 0.25, 0.5731], ["Se", "2e", 0.0202, 0.25, 0.8109], ["Se", "2e", 0.5766, 0.25, 0.8542], ["Se", "2e", 0.6867, 0.25, 0.468]], "relaxed_in": "r²SCAN+rVV10", "starting_structure": "a calculated one from the Open Quantum Materials Database"}, "ground_state": {"method": "r²SCAN+rVV10", "program": "dft", "energy_above_hull_meV_per_atom": 136, "band_gap_eV": 0.08, "band_gap_with_spin_orbit_eV": 0.0, "magnetic_order": "none"}, "run_times": {"this_property": ["HSE06 single point with band energies, 6 runs (12 atoms): from 13 s (12 k-points, bands at 5 k-points) to 62 s (48 k-points, bands at 2 k-points) on 16 vCPUs, summing to 3.2 min.", "HSE06+SOC single point (12 atoms, 30 k-points): 1.9 min on 16 vCPUs (AMD EPYC).", "HSE06+SOC single point with band energies (12 atoms, 30 k-points, bands at 7 k-points): 7.7 min on 16 vCPUs (Intel Xeon).", "Together these used 3.4 vCPU-hours."]}}